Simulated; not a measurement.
{"formula": "Hf2Fe3Ru", "space_group": "P6_3/mmc", "property": "plasma frequency and Fermi velocity", "method": {"name": "r²SCAN", "program": "The DFT code and BoltzTraP2 26.3.1", "known_error": "In our tests on 28 metals, its plasma frequencies missed the measured ones by 13% in the median and were mostly too high, most of all in the magnets Fe and FeSn, at 1.7 and 2.6 times the measured."}, "notes": ["BoltzTraP2 interpolated the bands from 105 irreducible k-points. The sums over the Fermi surface are at 300 K, without spin–orbit coupling. The plasma frequency is Drude's, unscreened. All electrons are taken to have one mean free path λ, which isn't calculated. Correlations that make electrons heavier are left out.", "These are the figures of the magnetic order that is given, and can change much with that order.", "The remaining notes are on the crystal's structure and ground state.", "r²SCAN puts the magnetic metals Cr, Fe and Co too low in energy beside many of their compounds, so one that has been made can seem unstable, most of all where that element is among its competing phases.", "r²SCAN can give a metal moments that are too large, or that the real one lacks, and can choose the wrong order."], "structure": {"cell": {"a": 4.979, "c": 8.347}, "sites": [["Hf", "4f", "1/3", "2/3", 0.0625], ["Fe", "6h", 0.8296, 0.6592, 0.25], ["Ru", "2a", 0, 0, 0]], "relaxed_in": "r²SCAN", "starting_structure": "a calculated one from the Alexandria database"}, "values": {"plasma_frequency_eV": 2.86, "rms_fermi_velocity_1e5_m_per_s": 3.06, "resistivity_times_mean_free_path_1e-16_ohm_m2": 19.6, "lowest_plasma_frequency_eV": 2.42, "highest_plasma_frequency_eV": 3.57, "resistivity_times_mean_free_path_along_best_axis_1e-16_ohm_m2": 12.6, "resistivity_times_mean_free_path_along_worst_axis_1e-16_ohm_m2": 27.0, "spin_polarisation_of_current_percent": 6}, "ground_state": {"method": "r²SCAN", "program": "dft", "energy_above_hull_meV_per_atom": 110, "magnetic_order": "ferromagnetic"}, "notes_on_the_results": {"notes": ["The plasma frequency is 2.42 eV in the ab plane and 3.57 along c, with a root mean square of 2.86.", "The resistivity times λ is 27.0 × 10⁻¹⁶ Ω m² in the ab plane and 12.6 along c, with a harmonic mean of 19.6.", "The mean plasma frequency is 2.08 eV for the majority spin and 1.96 eV for the minority spin, which add in squares. In these sums the two spins have 0.20 and 0.30 states per eV and atom, with root-mean-square velocities of 3.53 and 2.70 × 10⁵ m/s. With one relaxation time, the current's spin polarisation is 6%, in favour of the majority spin."]}, "run_times": {"this_property": ["r²SCAN single point with band energies, 3 runs (12 atoms, 600 k-points, spin-polarised): from 36 s (bands at 56 k-points) to 84 s (bands at 320 k-points) on 16 vCPUs (Intel Xeon), summing to 2.7 min.", "BoltzTraP2, band interpolation and Boltzmann transport, 2 runs (12 atoms, 15 bands): 7 s (56 irreducible k-points) and 8 s (105 irreducible k-points) on 4 vCPUs (AMD EPYC).", "Together these used 44 vCPU-minutes."]}}